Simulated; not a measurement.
{"formula": "La8CoRh2Pd", "space_group": "P2/m", "property": "orbital make-up of the electronic states", "method": {"name": "r²SCAN, with Löwdin's projections of the states", "program": "our DFT code", "known_error": "In our tests on 61 crystals, our DFT code and VASP agreed within 0.05 eV on a centre and 1 point on a share nine times in ten, but another choice of orbitals often changes a share by 10 to 60% of itself, and typically moves a centre by 0.1 eV, or by 0.3 for an early metal's d and 0.7 for a metal's p."}, "notes": ["Our DFT code projects the states on free atoms' orbitals, made orthogonal by Löwdin's method, and our own script averages over energy, so counts and shares are approximate.", "A shell's centre is the mean energy of the middle 80% of its filled states, over all its element's atoms, and its marks are the means around their 10% and 90% points. Its count includes its share of the bonds, so a formally empty shell has one too.", "Energies are from the Fermi level, and states are counted down to −12 eV, or −17 for La 5d. A shell may have gaps between its marks, so its centre is a mean and needn't be a level. Weight in a distant band can pull a mark far out, and the centre too.", "Densities of states are of both spins, and are converged to about 5%, except beside narrow peaks and in dips. Those at the Fermi level are averaged over about 0.1 eV, so beside a steep edge they take in its tail.", "The rest of the states lies in shells that aren't named, such as most elements' outer s, or in no orbital, as between the atoms. Most metals' empty p shells aren't projected on, so their neighbours' counts and shares take in part of that weight.", "The d shell of La is wide enough to take in part of the neighbours' states, so its weight in the filled states and at the Fermi level can be too high.", "The f shell of La is empty in the free atom, so its count is mixed in from other states, and its weight in the filled states and at the Fermi level depends much on the projection.", "The remaining notes are on the crystal's structure and ground state.", "r²SCAN puts the magnetic metals Cr, Fe and Co too low in energy beside many of their compounds, so one that has been made can seem unstable, most of all where that element is among its competing phases."], "structure": {"cell": {"a": 6.532, "b": 8.584, "c": 6.878, "beta": 91.73}, "sites": [["La", "2m", 0.3579, 0, 0.7335], ["La", "2n", 0.376, 0.5, 0.7316], ["La", "4o", 0.1262, 0.2313, 0.2369], ["Co", "1a", 0, 0, 0], ["Rh", "2l", 0.5, 0.2505, 0.5], ["Pd", "1b", 0, 0.5, 0]], "relaxed_in": "r²SCAN", "starting_structure": "a calculated one from the Alexandria database"}, "values": {"filled_shells": {"La 5d": {"electrons_per_atom": 2.1, "centre_eV": -1.64, "lower_mark_eV": -3.4, "upper_mark_eV": -0.2}, "La 4f": {"electrons_per_atom": 0.2, "centre_eV": -1.91, "lower_mark_eV": -3.4, "upper_mark_eV": -0.2}, "Co 3d": {"electrons_per_atom": 7.9, "centre_eV": -1.77, "lower_mark_eV": -2.2, "upper_mark_eV": -1.3}, "Rh 4d": {"electrons_per_atom": 8.3, "centre_eV": -2.91, "lower_mark_eV": -3.3, "upper_mark_eV": -2.3}, "Pd 4d": {"electrons_per_atom": 9.2, "centre_eV": -3.79, "lower_mark_eV": -4.0, "upper_mark_eV": -3.3}}, "states_at_the_fermi_level_per_eV_per_atom": 0.89, "mean_states_per_eV_per_atom_in_ranges_from_the_fermi_level": {"−1.5 to 0 eV": 0.75, "−0.3 to 0 eV": 0.85, "0 to 0.3 eV": 0.84, "0 to 1.5 eV": 1.46}, "shares_at_the_fermi_level_percent": {"La 5d": 72, "La 4f": 7, "Co 3d": 3, "Rh 4d": 3, "Pd 4d": 1, "the rest": 14}, "states_at_the_fermi_level_per_eV_per_atom_of_its_element": {"La 5d": 0.96, "La 4f": 0.087, "Co 3d": 0.35, "Rh 4d": 0.14, "Pd 4d": 0.088}}, "ground_state": {"method": "r²SCAN", "program": "our DFT code", "energy_above_hull_meV_per_atom": 71, "magnetic_order": "none"}, "notes_on_the_results": {"notes": ["Within 1.5 eV of the Fermi level the density of states, per eV and atom and averaged over about 0.1 eV, is highest (2.01) at +1.40 eV. Within 1.5 eV of the Fermi level it is lowest (0.39) at −0.65 eV."]}, "run_times": {"this_property": ["Our DFT code, r²SCAN single point with density of states (12 atoms, 120 k-points, 800-point k-mesh for the density of states): 65 s on 16 vCPUs (AMD EPYC)."]}}